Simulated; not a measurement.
{"material": "Ca(111) on Nb-ended Nb₂AlC(0001) (211 MAX structure)", "family": "metal films on conducting carbides and nitrides", "design": {"metal": "Ca(111)", "substrate": "Nb2AlC(0001):Nb"}, "interface": "Ca(111) on Nb-ended Nb₂AlC(0001) (211 MAX structure)", "metal_structure": "fcc", "model": "A clean film on a clean face, at 0 K. It is strained to a common cell with at least six of its atoms to a layer, and never to a smaller one or a multiple of that, even where the two lattices match, so it usually meets the face at many different sites. The work of adhesion is the work to part them, or twice the metal's surface energy if that is less. The contact angle follows from it by the Young–Dupré equation.", "method": "r²SCAN+rVV10 with PAW at 450 eV, in the DFT code. The learned potential PET-MAD searched for the face's reconstruction and the film's placing, and DFT relaxed the lowest that it found, with the ceramic's lower half held and the film's outer layers rigid. There is no dipole correction. Each material's crystal and surface energy, and an insulator's band edges, were calculated once beforehand, and aren't among this design's timed runs.", "check_against_measurements": {"summary": "The work of adhesion was compared with published wetting, mostly read at second hand (Samsonov 1980, Xiao 1996, Nicholas 1998, Frage 2002, and others). Nearly all is of liquid drops, whose works were divided by 0.78, the median ratio of the liquids' measured tensions to the calculated surface energies. Only six pairs on these crystals were scored, too few for a verdict. Changes between Ag, Cu, Co and Ni on TiN were 0.89 J/m² off, against 1.68 for predicting none. The one change of substrate was 2.7 J/m² off, against a single doubtful angle for Co on ZrN, so the least change is supported only for a change of metal. On TiN and TiC, Ag, Cu, Co and Sn came out 0.5 to 1.2 J/m² too high. Pairs that reacted in the laboratory or were disputed were left out, though some are allowed here, such as Co on TiC. The angle was not scored, and the height is unchecked. Those six are all on the rock salt structure. Two that were found later, Cu on Mo₂C and Ag on Ti₂SnC, were missed by 0.1 and 0.2 J/m². The second was calculated to wet fully, so its value is just twice silver's surface energy. The other structures are unchecked, as are films of Sb, Bi and compounds.", "properties": {"work of adhesion": {"bar": "missed, with an error in a change of 1.30 J/m² where at most 0.45 was allowed, on 4 independent changes where 8 were needed", "least_change_taken_as_resolved": "1.5 J/m²"}}}, "known_limit": "The work to part is the strained film's, while the metal's surface energy is the unstrained one. The contact angle, the cap on the work of adhesion and any interface energy therefore mix the two, and may be biased where the strain changes the film's area by over 5%, as it does in this cell. The size of that bias wasn't calculated.", "warnings": ["This face's ending names its highest atoms, or an ionic crystal's highest cation, which needn't make up its whole outer plane."], "work_of_adhesion_J_per_m2": 1.12, "work_to_part_J_per_m2": 2.2, "work_to_part_before_sides_relax_J_per_m2": 2.26, "work_to_part_by_PET_MAD_J_per_m2": 2.08, "given_back_as_sides_relax_J_per_m2": {"film": 0.03, "ceramic": 0.03}, "contact_angle_degrees": 0, "metal_surface_energy_J_per_m2": 0.56, "ceramic_surface_energy_mean_of_both_faces_J_per_m2": 2.66, "first_layer_above_highest_ceramic_atom_angstrom": 2.86, "first_layer_to_nearest_ceramic_atom": {"Ca–Nb": {"least_angstrom": 3.06, "mean_angstrom": 3.18, "film_atoms": 7, "film_atoms_near_the_least": 7, "near_means_within_angstrom": 0.35}, "Ca–C": {"least_angstrom": 4.09, "mean_angstrom": 4.25, "film_atoms": 7, "film_atoms_near_the_least": 7, "near_means_within_angstrom": 0.35}, "Ca–Al": {"least_angstrom": 7.65, "mean_angstrom": 7.72, "film_atoms": 7, "film_atoms_near_the_least": 7, "near_means_within_angstrom": 0.35}}, "in_the_top_angstrom_of_a_cell_of_the_bare_face": "1 Nb", "area_angstrom2": 99.8, "film_principal_strains": [0.0342, 0.0342], "angle_as_laid_between_film_shortest_in_plane_bond_and_face_shortest_repeat_degrees": 10.9, "k_mesh": [3, 3, 1], "crystals": ["Nb₂AlC is indexed in P63/mmc, with a = 3.099 Å, c = 13.924 Å, as DFT relaxed it. It started from the Materials Project's entry mp-996162, which PET-MAD relaxed first."], "structure_relaxed_by_PET_MAD": {"cell_angstrom": [[9.297, 5.368, 0.0], [-9.297, 5.368, 0.0], [0.0, 0.0, 35.227]], "elements": ["Nb", "Nb", "Nb", "Nb", "Nb", "Nb", "Nb", "Nb", "Nb", "Nb", "Nb", "Nb", "C", "C", "C", "C", "C", "C", "C", "C", "C", "C", "C", "C", "Nb", "Nb", "Nb", "Nb", "Nb", "Nb", "Nb", "Nb", "Nb", "Nb", "Nb", "Nb", "Al", "Al", "Al", "Al", "Al", "Al", "Al", "Al", "Al", "Al", "Al", "Al", "Nb", "Nb", "Nb", "Nb", "Nb", "Nb", "Nb", "Nb", "Nb", "Nb", "Nb", "Nb", "C", "C", "C", "C", "C", "C", "C", "C", "C", "C", "C", "C", "Nb", "Nb", "Nb", "Nb", "Nb", "Nb", "Nb", "Nb", "Nb", "Nb", "Nb", "Nb", "Al", "Al", "Al", "Al", "Al", "Al", "Al", "Al", "Al", "Al", "Al", "Al", "Ca", "Ca", "Ca", "Ca", "Ca", "Ca", "Ca", "Ca", "Ca", "Ca", "Ca", "Ca", "Ca", "Ca", "Ca", "Ca", "Ca", "Ca", "Ca", "Ca", "Ca", "Ca", "Ca", "Ca", "Ca", "Ca", "Ca", "Ca"], "positions_angstrom": [[3.133, 8.959, 17.124], [4.658, 6.283, 17.245], [-3.104, 3.62, 17.196], [-1.563, 6.281, 17.232], [7.764, 6.241, 17.253], [-0.013, 3.555, 17.238], [1.578, 6.259, 17.234], [0.043, 8.922, 17.205], [-7.743, 6.21, 17.139], [3.065, 3.544, 17.207], [-4.685, 6.268, 17.13], [-3.123, 8.936, 17.25], [-6.198, 5.362, 15.916], [4.67, 8.044, 15.971], [-3.093, 5.381, 15.97], [-1.543, 8.057, 16.005], [-1.557, 2.678, 16.004], [0.002, 5.362, 16.011], [1.563, 8.035, 15.97], [-0.007, 10.716, 15.978], [1.534, 2.671, 15.978], [3.108, 5.352, 16.006], [-4.655, 8.061, 15.978], [6.201, 5.362, 16.02], [-4.631, 4.468, 14.679], [6.21, 7.147, 14.73], [-1.539, 4.474, 14.722], [0.002, 7.144, 14.723], [-0.011, 1.788, 14.714], [1.545, 4.474, 14.726], [3.106, 7.138, 14.709], [1.54, 9.826, 14.68], [-6.202, 7.169, 14.684], [4.652, 4.479, 14.734], [-3.088, 7.167, 14.712], [-1.556, 9.834, 14.734], [-6.198, 3.565, 12.445], [4.657, 6.257, 12.455], [-3.082, 3.566, 12.452], [-1.546, 6.26, 12.455], [-1.555, 0.888, 12.455], [-0.0, 3.582, 12.456], [1.544, 6.257, 12.456], [-0.02, 8.936, 12.453], [1.536, 0.9, 12.447], [3.099, 3.598, 12.454], [-4.639, 6.271, 12.446], [6.196, 3.588, 12.455], [-4.648, 4.473, 10.206], [-3.099, 1.789, 10.206], [-1.55, 4.473, 10.206], [0.0, 7.157, 10.206], [0.0, 1.789, 10.206], [1.55, 4.473, 10.206], [3.099, 7.157, 10.206], [-7.747, 4.473, 10.206], [3.099, 1.789, 10.206], [4.648, 4.473, 10.206], [-3.099, 7.157, 10.206], [7.747, 4.473, 10.206], [-6.197, 5.368, 8.96], [-4.647, 2.684, 8.96], [-3.098, 5.368, 8.96], [-1.548, 8.052, 8.96], [-1.548, 2.684, 8.96], [0.001, 5.368, 8.96], [1.551, 8.052, 8.96], [-9.296, 5.368, 8.96], [1.551, 2.684, 8.96], [3.1, 5.368, 8.96], [-4.647, 8.052, 8.96], [6.199, 5.368, 8.96], [-6.195, 3.58, 7.708], [4.651, 6.263, 7.708], [-3.096, 3.58, 7.708], [-1.547, 6.263, 7.708], [-1.547, 0.896, 7.708], [0.003, 3.58, 7.708], [1.552, 6.263, 7.708], [0.003, 8.947, 7.708], [-7.745, 6.263, 7.708], [3.102, 3.58, 7.708], [-4.646, 6.263, 7.708], [-3.096, 8.947, 7.708], [-4.648, 4.473, 5.5], [-3.099, 1.789, 5.5], [-1.549, 4.473, 5.5], [0.0, 7.157, 5.5], [0.0, 1.789, 5.5], [1.55, 4.473, 5.5], [3.099, 7.157, 5.5], [-7.747, 4.473, 5.5], [3.099, 1.789, 5.5], [4.649, 4.473, 5.5], [-3.099, 7.157, 5.5], [7.748, 4.473, 5.5], [-0.005, 5.423, 20.02], [-2.726, 2.284, 20.004], [4.04, 4.633, 20.003], [-3.879, 6.15, 20.011], [2.54, 8.437, 20.003], [-7.995, 7.067, 20.009], [-1.36, 9.323, 20.001], [2.207, 6.202, 23.332], [-0.453, 3.133, 23.332], [6.183, 5.43, 23.353], [-1.781, 6.964, 23.334], [-4.448, 3.894, 23.323], [-5.759, 7.73, 23.325], [0.883, 10.037, 23.324], [4.417, 6.958, 26.524], [1.76, 3.891, 26.524], [-0.896, 0.824, 26.524], [0.432, 7.725, 26.524], [-2.224, 4.658, 26.524], [-3.552, 8.492, 26.524], [-6.208, 5.425, 26.524], [-0.01, 5.425, 29.728], [-2.667, 2.358, 29.728], [3.974, 4.658, 29.728], [-3.995, 6.192, 29.728], [2.646, 8.492, 29.728], [-7.979, 6.958, 29.728], [-1.338, 9.259, 29.728]]}, "structure_relaxed_by_DFT": {"cell_angstrom": [[9.297, 5.368, 0.0], [-9.297, 5.368, 0.0], [0.0, 0.0, 35.227]], "elements": ["Nb", "Nb", "Nb", "Nb", "Nb", "Nb", "Nb", "Nb", "Nb", "Nb", "Nb", "Nb", "C", "C", "C", "C", "C", "C", "C", "C", "C", "C", "C", "C", "Nb", "Nb", "Nb", "Nb", "Nb", "Nb", "Nb", "Nb", "Nb", "Nb", "Nb", "Nb", "Al", "Al", "Al", "Al", "Al", "Al", "Al", "Al", "Al", "Al", "Al", "Al", "Nb", "Nb", "Nb", "Nb", "Nb", "Nb", "Nb", "Nb", "Nb", "Nb", "Nb", "Nb", "C", "C", "C", "C", "C", "C", "C", "C", "C", "C", "C", "C", "Nb", "Nb", "Nb", "Nb", "Nb", "Nb", "Nb", "Nb", "Nb", "Nb", "Nb", "Nb", "Al", "Al", "Al", "Al", "Al", "Al", "Al", "Al", "Al", "Al", "Al", "Al", "Ca", "Ca", "Ca", "Ca", "Ca", "Ca", "Ca", "Ca", "Ca", "Ca", "Ca", "Ca", "Ca", "Ca", "Ca", "Ca", "Ca", "Ca", "Ca", "Ca", "Ca", "Ca", "Ca", "Ca", "Ca", "Ca", "Ca", "Ca"], "positions_angstrom": [[3.124, 8.961, 17.08], [4.656, 6.285, 17.187], [-3.097, 3.613, 17.141], [-1.563, 6.273, 17.172], [7.763, 6.25, 17.194], [-0.003, 3.565, 17.177], [1.567, 6.267, 17.173], [0.028, 8.926, 17.151], [-7.743, 6.23, 17.091], [3.071, 3.563, 17.151], [-4.677, 6.271, 17.084], [-3.121, 8.941, 17.194], [-6.199, 5.367, 15.877], [4.667, 8.05, 15.929], [-3.098, 5.384, 15.923], [-1.555, 8.058, 15.965], [-1.551, 2.678, 15.963], [0.001, 5.368, 15.965], [1.561, 8.042, 15.925], [-0.01, 10.72, 15.938], [1.536, 2.677, 15.93], [3.108, 5.368, 15.964], [-4.656, 8.066, 15.936], [6.199, 5.367, 15.987], [-4.634, 4.468, 14.651], [6.208, 7.147, 14.7], [-1.539, 4.473, 14.689], [-0.005, 7.149, 14.691], [-0.013, 1.791, 14.683], [1.546, 4.48, 14.692], [3.104, 7.142, 14.679], [1.536, 9.831, 14.654], [-6.201, 7.173, 14.655], [4.653, 4.484, 14.703], [-3.09, 7.169, 14.681], [-1.56, 9.838, 14.704], [-6.198, 3.568, 12.431], [4.658, 6.261, 12.441], [-3.08, 3.565, 12.437], [-1.548, 6.258, 12.44], [-1.552, 0.887, 12.442], [0.004, 3.58, 12.44], [1.544, 6.262, 12.44], [-0.02, 8.938, 12.438], [1.54, 0.9, 12.432], [3.102, 3.6, 12.438], [-4.64, 6.27, 12.431], [6.195, 3.587, 12.442], [-4.648, 4.473, 10.206], [-3.099, 1.789, 10.206], [-1.55, 4.473, 10.206], [0.0, 7.157, 10.206], [0.0, 1.789, 10.206], [1.55, 4.473, 10.206], [3.099, 7.157, 10.206], [-7.747, 4.473, 10.206], [3.099, 1.789, 10.206], [4.648, 4.473, 10.206], [-3.099, 7.157, 10.206], [7.747, 4.473, 10.206], [-6.197, 5.368, 8.96], [-4.647, 2.684, 8.96], [-3.098, 5.368, 8.96], [-1.548, 8.052, 8.96], [-1.548, 2.684, 8.96], [0.001, 5.368, 8.96], [1.551, 8.052, 8.96], [-9.296, 5.368, 8.96], [1.551, 2.684, 8.96], [3.1, 5.368, 8.96], [-4.647, 8.052, 8.96], [6.199, 5.368, 8.96], [-6.195, 3.58, 7.708], [4.651, 6.263, 7.708], [-3.096, 3.58, 7.708], [-1.547, 6.263, 7.708], [-1.547, 0.896, 7.708], [0.003, 3.58, 7.708], [1.552, 6.263, 7.708], [0.003, 8.947, 7.708], [-7.745, 6.263, 7.708], [3.102, 3.58, 7.708], [-4.646, 6.263, 7.708], [-3.096, 8.947, 7.708], [-4.648, 4.473, 5.5], [-3.099, 1.789, 5.5], [-1.549, 4.473, 5.5], [0.0, 7.157, 5.5], [0.0, 1.789, 5.5], [1.55, 4.473, 5.5], [3.099, 7.157, 5.5], [-7.747, 4.473, 5.5], [3.099, 1.789, 5.5], [4.649, 4.473, 5.5], [-3.099, 7.157, 5.5], [7.748, 4.473, 5.5], [-0.006, 5.429, 20.054], [-2.695, 2.33, 20.057], [4.015, 4.648, 20.058], [-3.943, 6.185, 20.058], [2.608, 8.476, 20.056], [-7.984, 7.012, 20.058], [-1.345, 9.307, 20.059], [2.208, 6.192, 23.333], [-0.458, 3.127, 23.333], [6.189, 5.428, 23.346], [-1.777, 6.967, 23.334], [-4.442, 3.895, 23.343], [-5.759, 7.723, 23.343], [0.88, 10.036, 23.343], [4.418, 6.962, 26.508], [1.762, 3.894, 26.508], [-0.894, 0.827, 26.508], [0.434, 7.728, 26.508], [-2.222, 4.661, 26.508], [-3.55, 8.495, 26.508], [-6.207, 5.428, 26.508], [-0.009, 5.428, 29.711], [-2.665, 2.361, 29.711], [3.976, 4.661, 29.711], [-3.993, 6.195, 29.711], [2.647, 8.495, 29.711], [-7.978, 6.962, 29.711], [-1.337, 9.262, 29.711]]}, "work_of_adhesion_is_capped": "The calculated work to part is larger than the metal's own work of cohesion, so the work of adhesion is the latter. The work to part is the interface's, and a margin of under about 0.1 J/m² doesn't settle which would break first.", "run_times": ["search of a film's placings with PET-MAD (124 atoms): 53 s on 16 vCPUs (AMD EPYC).", "r²SCAN+rVV10 relaxation of a slab, 5 runs (28 to 124 atoms): 25 to 609 s each on 16 vCPUs (AMD EPYC, Intel Xeon)."]}